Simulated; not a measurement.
{"formula": "Y3Ag4AlS8", "space_group": "C2/m", "property": "effective masses", "method": {"name": "r²SCAN+rVV10 without spin–orbit coupling or phonons, as the bare bands' conductivity masses, averaged over each edge's carriers at 300 K", "program": "The DFT code and BoltzTraP2 26.3.1", "known_error": "In our tests against HSE06 with spin–orbit coupling, r²SCAN's mean masses were 8% off for the electrons of 12 semiconductors and 13% off for the holes of nine, which were mostly too light."}, "notes": ["A carrier's mass is the harmonic mean over directions.", "The distance to the next band is the least at one k-point, among the states within 0.1 eV of the edge.", "The calculated cell is nearly 4 copies of a smaller one. That folds the bands, so the next band can be the same one, brought from another wavevector.", "The remaining notes are on the crystal's structure and ground state.", "r²SCAN+rVV10 puts Cu's and Ag's filled d levels too high, so such a compound's gap is typically 0.6 to 1.1 eV too narrow, and can close."], "caution": "The crystal's structure or ground state is in some doubt; see the notes after the results.", "values": {"electron_mass_mₑ": 0.45, "electron_masses_by_direction_mₑ": {"along b": 0.3, "at 7° from a": 0.32, "at 7° from the normal to the ab plane": 5.2}, "electron_density_of_states_mass_mₑ": 0.78, "effective_density_of_conduction_states_at_300_K_per_cm3": 1.7e+19, "distance_to_the_next_conduction_band_eV": 0.96, "hole_mass_mₑ": 0.81, "hole_masses_by_direction_mₑ": {"at 12° from the normal to the bc plane": 0.59, "at 12° from c": 0.87, "along b": 1.1}, "hole_density_of_states_mass_mₑ": 1.1, "effective_density_of_valence_states_at_300_K_per_cm3": 2.9e+19, "distance_to_the_next_valence_band_eV": 0.04}, "structure": {"cell": {"a": 13.589, "b": 7.787, "c": 8, "beta": 128.98}, "sites": [["Ag", "2a", 0, 0, 0], ["Ag", "2b", 0, 0.5, 0], ["Ag", "4e", 0.25, 0.25, 0], ["Y", "2c", 0, 0, 0.5], ["Y", "4f", 0.25, 0.25, 0.5], ["Al", "2d", 0, 0.5, 0.5], ["S", "4i", 0.2371, 0, 0.2475], ["S", "4i", 0.2531, 0, 0.7388], ["S", "8j", 0.0051, 0.2806, 0.7173]], "relaxed_in": "r²SCAN+rVV10", "starting_structure": "a calculated one from the Alexandria database"}, "ground_state": {"method": "r²SCAN+rVV10", "program": "dft", "energy_above_hull_meV_per_atom": 89, "magnetic_order": "none"}, "notes_on_the_results": {"notes": ["The remaining notes are on the crystal's structure and ground state.", "The crystal's relaxation moved far from the starting structure."]}, "run_times": {"this_property": ["r²SCAN+rVV10 single point with band energies, 6 runs (16 atoms, 3×3×3 k-mesh): from 7 s (bands at 48 k-points) to 20 s (bands at 320 k-points) on 16 vCPUs (AMD EPYC), summing to 97 s.", "r²SCAN+rVV10 single point with band energies (16 atoms, 3×3×3 k-mesh, bands at 1 k-point): 9 s on 4 vCPUs (AMD EPYC).", "BoltzTraP2, band interpolation and Boltzmann transport (16 atoms, 4 bands, 787 irreducible k-points): 21 s on 4 vCPUs (AMD EPYC).", "Together these used 28 vCPU-minutes."]}}